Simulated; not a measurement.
{"formula": "VCuZn", "space_group": "I4mm", "property": "optical response and colour of a metal", "method": {"name": "r²SCAN", "program": "dft", "known_error": "In our tests on 21 metals, its reflectance near 633 nm missed the measured one by 4 percentage points in the median, but by 19 to 28 in copper, TiN and AuAl₂, and in an earlier test by 38 in VN."}, "notes": ["The spectrum is that of independent particles, without local fields or spin–orbit coupling. The free electrons' damping isn't calculated, but taken as 0.1 eV. The transitions between bands are smeared by 0.1 eV, and their lifetimes, which would smooth peaks and dips, are left out.", "A reflectance is a flat surface's at normal incidence, and the colour is that of its mirror reflection in daylight. They and ε are means over polarisations. The film is free-standing and has that mean ε, and the sunlight is AM1.5G. The sphere is far smaller than the wavelength, and a value for a range is a mean over photon energy. The dip is the lowest clear local minimum from 390 to 750 nm, and its place is only rough.", "The lowest plasmon is taken as the first energy at which ε₁ rises through zero with an ε₂ under 2, or under 5 if that zero is sharp. The strongest peak of energy loss can lie far higher. Over 8 eV ε₁ often grazes zero, so the plasmon can be many eV wide, and another zero could have counted. Its energy hasn't been tested against measurement.", "The remaining notes are on the crystal's structure and ground state.", "r²SCAN's large moments on V made several metals' volumes over 5% too large in our tests."], "caution": "Some of these results are doubtful; see the notes after them.", "values": {"unscreened_plasma_energy_of_free_electrons_eV": 4.47, "polarisation_of_plasmon_and_onset": "across c", "lowest_plasmon_eV": 14.88, "interband_onset_eV": null, "reflectance_percent": {"450 nm": 54, "550 nm": 54, "633 nm": 52, "650 nm": 52}, "permittivity_at_633_nm": {"ε1": 4.4, "ε2": 22}, "dip_in_reflectance": {"wavelength_nm": 400, "reflectance_percent": 49}, "interband_ε2": {"0.5 eV": 44, "0.75 eV": 28, "1 eV": 27, "1.25 eV": 23, "1.5 eV": 23, "2 eV": 22, "3 eV": 15, "5 eV": 7.9}, "colour_CIELAB": {"L*": 78, "a*": -2, "b*": 0, "C*": 2}, "sunlight_absorbed_by_an_opaque_piece_percent": 43, "daylight_through_a_10_nm_film_percent": 20, "width_of_hyperbolic_range_eV": null, "absorption_of_a_small_sphere_in_water_um2_per_um3": {"400 to 700 nm": 13, "700 to 1350 nm": 5.6}, "mean_interband_ε2_from_800_to_2500_nm": 27}, "structure": {"cell": {"a": 2.672, "c": 10.988}, "sites": [["V", "2a", 0, 0, 0], ["Cu", "2a", 0, 0, 0.3326], ["Zn", "2a", 0, 0, 0.6767]], "relaxed_in": "r²SCAN", "starting_structure": "a calculated one from the Alexandria database"}, "ground_state": {"method": "r²SCAN", "program": "dft", "energy_above_hull_meV_per_atom": 21, "magnetic_order": "antiferromagnetic"}, "notes_on_the_results": {"notes": ["The free electrons' plasma energy is 4.47 eV (5.0 across c and 3.2 along c). The plasmon is given for light polarised across c, where the crystal conducts best. That polarisation's ε₁ first rises through zero at 1.25 eV, but with an ε₂ of 18 that is too damped to count as a plasmon. The lowest zero that is sharp, or has little loss, is the plasmon at 14.88 eV.", "Up to 8 eV, the mean ε₂ of the transitions between bands has a local peak of 7.2 at 6.6 eV. For light polarised across c, the ε₂ of the transitions between bands is already over 1 at 0.3 eV, the lowest energy that is looked at, so no onset is given. A clear window, in which it stays under 1 just above the plasmon, is looked for only where the plasmon lies under 5 eV.", "At 633 nm, depending on the polarisation, the reflectance runs from 47 to 56%, a contrast of 9 points.", "The absorption of a small sphere of it in water has no strong, clear peak between 0.5 and 5 eV, but rises to 66 μm² per μm³ by 5 eV. The sphere's plasmon needs ε₁ near −3.5 and a small ε₂.", "From 0.41 eV to 1.36 eV, ε₁ is negative for one polarisation and positive for another, and that is the widest of several such stretches. But to count as hyperbolic it has to be larger in size than ε₂ in both, and no such range is 0.05 eV wide. Within that stretch it comes nearest at 0.88 eV, where ε is −17 + 26i across c and 16 + 38i along c.", "r²SCAN puts the filled d bands of Cu too high, so any transitions from them begin too low, in a true metal by some tenths of an eV. These are the figures of the magnetic order that is given, and can change much with that order. The plasma energy and colour can be far off if the moments are false. Its magnetic order, with its orbitals, has less symmetry than the structure, and so adds to any difference between polarisations. Domains, or warmth, would average that part out.", "The order of its spins splits polarisations that the structure makes alike, so its contrast between polarisations and any hyperbolic range may owe something to that order, and aren't given as values.", "The remaining notes are on the crystal's structure and ground state.", "Only some starts reach its moments, and DFT often gives such a metal moments that the real one lacks, so this one's may not be real.", "In its magnetic order, a distortion strains the crystal by up to 0.3%, which is averaged out in the structure that is given."]}, "run_times": {"this_property": ["r²SCAN single point with independent-particle optics (6 atoms, 1,200 k-points, 600-point k-mesh for the optics, 82 bands, k·p interpolation between the k-points, spin-polarised): 4.5 min on 4 vCPUs (Intel Xeon)."]}}